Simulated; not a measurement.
{"formula": "HfTiCSb", "space_group": "P-6m2", "property": "plasma frequency and Fermi velocity", "method": {"name": "r²SCAN", "program": "The DFT code and BoltzTraP2 26.3.1", "known_error": "In our tests on 28 metals, its plasma frequencies missed the measured ones by 13% in the median and were mostly too high, most of all in the magnets Fe and FeSn, at 1.7 and 2.6 times the measured."}, "notes": ["BoltzTraP2 interpolated the bands from 300 irreducible k-points. The sums over the Fermi surface are at 300 K, without spin–orbit coupling. The plasma frequency is Drude's, unscreened. All electrons are taken to have one mean free path λ, which isn't calculated. Correlations that make electrons heavier are left out."], "values": {"plasma_frequency_eV": 4.72, "rms_fermi_velocity_1e5_m_per_s": 5.02, "resistivity_times_mean_free_path_1e-16_ohm_m2": 11.6, "lowest_plasma_frequency_eV": 3.47, "highest_plasma_frequency_eV": 5.23, "resistivity_times_mean_free_path_along_best_axis_1e-16_ohm_m2": 9.45, "resistivity_times_mean_free_path_along_worst_axis_1e-16_ohm_m2": 21.3}, "structure": {"cell": {"a": 3.336, "c": 13.399}, "sites": [["Hf", "2g", 0, 0, 0.3292], ["Ti", "2h", "1/3", "2/3", 0.1591], ["C", "2i", "2/3", "1/3", 0.2393], ["Sb", "1a", 0, 0, 0], ["Sb", "1d", "1/3", "2/3", 0.5]], "relaxed_in": "r²SCAN", "starting_structure": "a calculated one from the Open Quantum Materials Database"}, "ground_state": {"method": "r²SCAN", "program": "dft", "energy_above_hull_meV_per_atom": 42, "magnetic_order": "none"}, "notes_on_the_results": {"notes": ["The plasma frequency is 5.23 eV in the ab plane and 3.47 along c, with a root mean square of 4.72. On their own k-mesh, these sums have 0.55 states per eV and atom at the Fermi level.", "The resistivity times λ is 9.45 × 10⁻¹⁶ Ω m² in the ab plane and 21.3 along c, with a harmonic mean of 11.6."]}, "run_times": {"this_property": ["r²SCAN single point with band energies, 2 runs (8 atoms, 432 k-points): 21 s (bands at 72 k-points) and 30 s (bands at 132 k-points) on 4 vCPUs (Intel Xeon).", "r²SCAN single point with band energies, 3 runs (8 atoms, 432 k-points): from 28 s (bands at 300 k-points) to 31 s (bands at 320 k-points) on 16 vCPUs (Intel Xeon), summing to 90 s.", "BoltzTraP2, band interpolation and Boltzmann transport, 3 runs (8 atoms, 7 bands): from 6 s (72 irreducible k-points) to 9 s (300 irreducible k-points) on 4 vCPUs (AMD EPYC), summing to 22 s.", "Together these used 29 vCPU-minutes."]}}